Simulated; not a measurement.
{"series": "Capture at the levels of Bi_La in hexagonal La₂O₃", "what_changes": "the charge", "about": "These values are gathered from the members' own records, and the series may have further members that aren't given here. A pair of members is compared in the methods that have both. The methods disagree on it if two put it in opposite orders, each by more than any stated margin, and it's otherwise too close to tell if one is within that margin. Signs are counted likewise. A percentage is null where the mean size is within the margin. Agreement between methods doesn't show that they're right.", "quantities": [{"quantity": "the level above the valence band, in eV", "methods_and_checks": ["DFT, in supercells of 120 to 224 sites, with the screened hybrid HSE06, r²SCAN with 1/ε∞ of exact exchange (DD-r²SCAN), the middle-range hybrid HISS and plain r²SCAN. Each has its own band edges and its own curves, along the line between the two charges' minima. A small v is a vacancy. HSE06's levels passed their lab check, missing 55 measured ones, mostly in Si, Ge and GaN, by 0.13 eV on average (10% of the gap), while HISS's and r²SCAN's failed it. HSE06's differences within a host missed by 0.14 eV, nearly their own mean size, its only three in oxides were about 0.4 eV too shallow, and no gate oxide or silicon nitride was checked."], "members": [{"member": "(+2/+1)", "note": "+1 is never the stable charge. Its own record has further notes.", "HSE06": 1.92, "DD-r²SCAN": 2.29, "HISS": 2.41, "r²SCAN": 0.98}, {"member": "(+1/0)", "note": "+1 is never the stable charge. Its own record has further notes.", "HSE06": 0.85, "DD-r²SCAN": 1.3, "HISS": 1.27, "r²SCAN": 0.34}, {"member": "(-1/-2)", "note": "-1 is never the stable charge. Its own record has further notes. Its -2 is a form that was reached from a neighbouring charge, 0.27 eV (5% of the gap) under the search's, and other members may have such a form uncounted. The search for starts, in HSE06 or r²SCAN, met a state well under its own lowest Bi_La(-2), at this charge or another, in which the host had rearranged further or another defect had formed. That state wasn't taken as a start.", "HSE06": 3.69, "DD-r²SCAN": 4.21, "HISS": 4.25, "r²SCAN": 3.1}], "agreement": {"margin": 0.03, "all methods": {"on_each_member's_sign": {"agree": 3, "disagree": 0}, "on_each_pair's_order": {"agree": 3, "disagree": 0}}, "DD-r²SCAN against HSE06": {"on_each_member's_sign": {"agree": 3, "disagree": 0}, "on_each_pair's_order": {"agree": 3, "disagree": 0}, "mean_difference": 0.447, "mean_absolute_difference_as_percent_of_the_mean_size": 20.7, "mean_absolute_difference_in_changes_between_members_as_percent_of_their_mean_size": 5.3}, "HISS against HSE06": {"on_each_member's_sign": {"agree": 3, "disagree": 0}, "on_each_pair's_order": {"agree": 3, "disagree": 0}, "mean_difference": 0.49, "mean_absolute_difference_as_percent_of_the_mean_size": 22.8, "mean_absolute_difference_in_changes_between_members_as_percent_of_their_mean_size": 4.9}, "r²SCAN against HSE06": {"on_each_member's_sign": {"agree": 3, "disagree": 0}, "on_each_pair's_order": {"agree": 3, "disagree": 0}, "mean_difference": -0.68, "mean_absolute_difference_as_percent_of_the_mean_size": 31.6, "mean_absolute_difference_in_changes_between_members_as_percent_of_their_mean_size": 15.1}}}, {"quantity": "the mean of the two charges' relaxation energies, in eV", "methods_and_checks": ["DFT, in supercells of 120 to 224 sites, with the screened hybrid HSE06, r²SCAN with 1/ε∞ of exact exchange (DD-r²SCAN), the middle-range hybrid HISS and plain r²SCAN. Each has its own band edges and its own curves, along the line between the two charges' minima. A small v is a vacancy. These missed their lab check: 20 in HSE06, mostly in GaN, were too large by 0.17 eV on average (53% of their mean), as an offset and not a factor, though changes within a host were good to 28%."], "members": [{"member": "(+2/+1)", "note": "+1 is never the stable charge. Its own record has further notes. r²SCAN's rests on an extended curve.", "HSE06": 1.73, "DD-r²SCAN": 1.86, "HISS": 2.02, "r²SCAN": 1.45}, {"member": "(+1/0)", "note": "+1 is never the stable charge. Its own record has further notes. r²SCAN's rests on an extended curve.", "HSE06": 0.86, "DD-r²SCAN": 0.92, "r²SCAN": 0.68}, {"member": "(-1/-2)", "note": "-1 is never the stable charge. Its own record has further notes. Its -2 is a form that was reached from a neighbouring charge, 0.27 eV (5% of the gap) under the search's, and other members may have such a form uncounted.", "HSE06": 1.16, "DD-r²SCAN": 1.21, "HISS": 1.25, "r²SCAN": 1.1}]}, {"quantity": "the classical barrier to capturing an electron, in eV, where the level is in the gap and the curves give one under 2.5", "methods_and_checks": ["DFT, in supercells of 120 to 224 sites, with the screened hybrid HSE06, r²SCAN with 1/ε∞ of exact exchange (DD-r²SCAN), the middle-range hybrid HISS and plain r²SCAN. Each has its own band edges and its own curves, along the line between the two charges' minima. A small v is a vacancy. These missed their lab check: half of 16 in HSE06 were 0.12 to 2.3 eV where the measured activation energy is under 0.09, so a high one doesn't show that the real capture is slow."], "members": [{"member": "(+2/+1)", "note": "+1 is never the stable charge. Its own record has further notes."}, {"member": "(+1/0)", "note": "+1 is never the stable charge. Its own record has further notes. HSE06's is over 2.5."}, {"member": "(-1/-2)", "note": "-1 is never the stable charge. Its own record has further notes. Its -2 is a form that was reached from a neighbouring charge, 0.27 eV (5% of the gap) under the search's, and other members may have such a form uncounted.", "HSE06": 0.03, "DD-r²SCAN": 0.08, "HISS": 0.03, "r²SCAN": 0.0}]}, {"quantity": "the classical barrier to capturing a hole, in eV, where the level is in the gap and the curves give one under 2.5", "methods_and_checks": ["DFT, in supercells of 120 to 224 sites, with the screened hybrid HSE06, r²SCAN with 1/ε∞ of exact exchange (DD-r²SCAN), the middle-range hybrid HISS and plain r²SCAN. Each has its own band edges and its own curves, along the line between the two charges' minima. A small v is a vacancy. These missed their lab check: half of 16 in HSE06 were 0.12 to 2.3 eV where the measured activation energy is under 0.09, so a high one doesn't show that the real capture is slow."], "members": [{"member": "(+2/+1)", "note": "+1 is never the stable charge. Its own record has further notes. r²SCAN's rests on an extended curve.", "HSE06": 0.0, "DD-r²SCAN": 0.06, "HISS": 0.02}, {"member": "(+1/0)", "note": "+1 is never the stable charge. Its own record has further notes. HSE06's, DD-r²SCAN's, HISS's and r²SCAN's rest on an extended curve.", "HSE06": 0.0, "DD-r²SCAN": 0.08, "HISS": 0.04, "r²SCAN": 0.03}, {"member": "(-1/-2)", "note": "-1 is never the stable charge. Its own record has further notes. Its -2 is a form that was reached from a neighbouring charge, 0.27 eV (5% of the gap) under the search's, and other members may have such a form uncounted."}]}]}